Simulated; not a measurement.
{"material": "amorphous SiO₂/largely crystalline HfO₂ with an oxide layer of 50% Be and 50% P", "family": "dipole layers between amorphous silica and largely crystalline hafnia", "design": {"dopant": "Be", "codopant": "P", "share": 50}, "added_cations_1e14_per_cm2": {"Be": 3.63, "P": 3.63}, "method": "Learned potentials made this structure. NEP89 quenched the two films, and PET-MAD relaxed them, and then, with every mass set to 25 u, melted the middle of the stack at 5000 K, held it at 3200 K for 4.5 ps, cooled it to 1400 K in 9 ps and then to 100 K, and relaxed it. r²SCAN at 500 eV (PAW, Γ point, dipole correction) then relaxed it for up to 12 steps, towards 0.12 eV/Å. Atoms tagged 0 stayed where the potentials put them, and those tagged 2 moved as one body. The undoped stacks' and crystalline oxides' values were calculated beforehand in the DFT code, with the same PAW files. A threshold shift is the vacuum step of a blank, which is the same stack with a layer of HfO₂, less this stack's. In trials with P alone, no chain of bonds joined the silica to the hafnia in 3 of 16 cells. The shift of such a cell is that of two separate faces with the oxide between them, and not of a bonded gate stack.", "check_against_measurements": "This method missed its check: for six elements, differences between mean shifts were 0.32 V off, where 0.25 was allowed and predicting no change gives 0.44. That supports a large change's direction, and not its size. The other quantities are unchecked. No measured shift was compared for Be. No measured shift was compared for P.", "limits": "There is no silicon channel, gate metal or fixed charge, and the layer was put at the interface by hand. The potentials have no explicit long-range electrostatics. PET-MAD's energies favour large dipoles more than r²SCAN's do, so it probably exaggerates differences between layers. The slab's free faces can set its gap. The melt's height is fixed by an assumed volume for each oxide, which the added thickness mostly repeats.", "note": "This is one small glass. Its step scatters from glass to glass by 0.6 to 1.2 V, depending on the layer, so only the mean of many is a prediction. A state's shares are as the DFT code divides it among the atoms, and another division would give other shares.", "zero_of_the_shifts": "The blank only adds HfO₂ to HfO₂, which should shift nothing, yet its vacuum step lies 0.26 ± 0.05 V from that of the stack with no layer, for an unknown cause. So the zero of these shifts is unsure by about that much, and those from the blank were mostly more negative than the measured ones. This layer's mean shift is negative from the blank and positive from the stack with no layer, so the calculation doesn't show which way it moves a threshold.", "threshold_shift_of_all_cells_V": {"mean": -0.254, "standard_error": 0.106, "cells": 126, "mean_from_the_stack_with_no_layer": 0.026}, "r2SCAN": {"vacuum_step_hafnia_less_silica_eV": -2.536, "slab_gap_eV": 3.12, "highest_filled_state_shares": {"Si": 0.05, "O": 0.94, "Hf": 0.0, "P": 0.0, "Be": 0.01}, "lowest_empty_state_shares": {"Si": 0.01, "O": 0.42, "Hf": 0.57, "P": 0.0, "Be": 0.0}, "threshold_shift_V": 0.561, "largest_force_left_eV_per_angstrom": 0.086, "dopants": {"Be": {"effective_coordination_number": 3.15, "oxygen_bond_angstrom": 1.569, "share_of_its_oxygens_on_Si": 0.5, "share_of_its_oxygens_on_Hf": 0.33}, "P": {"effective_coordination_number": 3.92, "oxygen_bond_angstrom": 1.534, "share_of_its_oxygens_on_Si": 0.29, "share_of_its_oxygens_on_Hf": 0.43}}, "Si_O_Si_bridges": 40, "oxygens_on_one_Si": 16, "O_O_bonds": 0}, "structure_from_the_learned_potentials": {"cell_angstrom": [10.5, 10.5, 29.0], "elements": "Si Si O O O Si O Si Si O O Si O O Si O O O O O O Si O O Si Si Si Si O O O Si O O O O Si O Si O O O O O Si O O O Si O O Si O Si O O Si O O O Si O Si O O O O O Si O Si O O O O Hf O Hf O Hf O O Hf O Hf Hf O O Hf O O O Hf O Hf O Hf O O O Hf O Hf O Hf Hf O Hf O O O O O O O O O O O O Hf O O O O Hf Hf O O Hf O O O Hf Hf Hf O Hf O O Hf O O O O O O P Be O O O O Be O O Be O P O O P P O O Be", "tags": "0110110001000111101101101011110110011101111111001001001110100000110001002121111122221222211212122111112211122121112121212212121212222122211122111111111111111111111111", "positions_angstrom": [[5.265, 9.789, 6.273], [7.468, 5.802, 9.298], [1.21, 6.184, 13.885], [4.364, 3.748, 6.678], [8.581, 5.379, 10.421], [0.969, 6.447, 12.269], [2.082, 4.79, 7.328], [4.171, 7.804, 8.286], [0.012, 1.104, 7.0], [2.127, 9.232, 11.554], [4.382, 6.175, 8.006], [0.307, 8.926, 6.008], [2.952, 1.602, 7.483], [0.18, 0.916, 15.349], [8.895, 8.196, 11.551], [8.149, 6.158, 15.109], [5.609, 5.657, 12.524], [5.263, 8.869, 7.65], [9.773, 3.088, 11.0], [8.653, 9.611, 12.22], [6.665, 4.502, 8.798], [3.263, 8.121, 11.272], [1.814, 2.952, 9.182], [0.81, 10.486, 6.111], [10.289, 0.352, 16.755], [8.231, 9.89, 6.245], [1.247, 7.254, 15.097], [6.052, 6.977, 11.639], [2.467, 6.788, 11.727], [10.304, 0.567, 10.825], [0.596, 0.721, 8.498], [4.997, 5.232, 13.938], [7.952, 1.93, 9.567], [3.448, 6.298, 5.637], [4.139, 8.991, 5.347], [7.536, 7.415, 12.096], [1.374, 0.216, 11.404], [6.434, 3.26, 11.14], [2.056, 1.378, 8.816], [10.268, 7.527, 12.133], [9.102, 8.221, 9.902], [10.323, 7.93, 15.256], [6.293, 6.695, 10.045], [1.453, 2.9, 14.062], [9.974, 4.544, 10.381], [1.322, 0.683, 12.891], [1.498, 8.148, 5.217], [10.365, 4.466, 8.804], [9.073, 1.65, 10.804], [6.758, 9.815, 5.586], [2.825, 8.132, 7.428], [6.581, 2.981, 9.556], [8.307, 6.558, 8.098], [2.994, 7.885, 5.82], [3.721, 8.17, 9.745], [2.445, 0.739, 10.235], [2.733, 3.293, 14.841], [8.932, 0.849, 6.637], [7.937, 4.074, 13.469], [9.318, 9.075, 5.319], [3.603, 5.219, 6.898], [0.397, 2.699, 6.889], [4.455, 2.186, 7.284], [5.073, 0.924, 6.447], [3.76, 4.238, 13.98], [0.558, 5.188, 11.372], [5.297, 2.321, 8.683], [10.45, 8.149, 7.426], [1.056, 3.74, 7.998], [4.799, 8.015, 11.919], [9.045, 8.014, 8.256], [8.076, 9.159, 7.678], [2.103, 5.717, 23.723], [3.798, 9.46, 18.41], [9.098, 5.717, 23.72], [8.824, 7.659, 16.524], [5.446, 7.091, 19.313], [3.888, 5.808, 19.743], [4.246, 8.04, 16.586], [7.22, 0.75, 19.649], [9.092, 2.908, 23.779], [2.097, 0.467, 23.729], [0.35, 1.759, 23.357], [0.354, 0.505, 21.774], [8.997, 3.911, 17.91], [9.105, 9.596, 22.26], [9.103, 0.468, 23.731], [0.349, 3.231, 21.971], [3.851, 7.007, 23.355], [0.455, 4.264, 18.317], [2.269, 6.966, 19.378], [5.6, 8.157, 23.782], [7.424, 6.187, 19.67], [5.596, 0.466, 23.716], [2.013, 8.397, 18.014], [7.358, 0.5, 21.773], [2.101, 4.344, 22.252], [9.029, 4.698, 19.998], [2.015, 9.776, 20.118], [0.086, 8.075, 18.646], [5.865, 3.457, 18.537], [5.385, 1.849, 19.719], [9.096, 4.342, 22.254], [7.336, 5.753, 21.773], [0.162, 6.099, 19.525], [3.792, 0.518, 19.642], [10.034, 1.541, 17.955], [5.594, 4.347, 22.256], [2.103, 2.909, 23.78], [1.77, 6.955, 16.599], [2.101, 8.159, 23.781], [7.136, 4.94, 18.068], [9.085, 7.216, 20.31], [2.058, 1.787, 19.543], [7.355, 8.477, 21.97], [7.73, 2.547, 18.86], [5.596, 5.715, 23.734], [9.084, 10.016, 19.977], [3.838, 0.498, 21.768], [4.036, 4.413, 18.284], [5.601, 9.588, 22.252], [5.593, 2.907, 23.78], [2.215, 4.542, 20.123], [3.852, 8.474, 21.963], [6.767, 8.725, 15.966], [3.846, 1.758, 23.349], [2.233, 3.42, 18.297], [3.848, 3.221, 21.955], [5.632, 9.797, 20.131], [7.35, 7.006, 23.357], [0.354, 8.477, 21.96], [0.355, 5.754, 21.768], [7.343, 3.227, 21.961], [0.482, 0.474, 19.552], [0.353, 7.011, 23.351], [2.102, 9.595, 22.254], [3.855, 5.75, 21.772], [5.747, 8.779, 18.155], [3.776, 1.922, 15.087], [4.904, 9.035, 14.348], [7.346, 1.761, 23.351], [9.106, 8.157, 23.783], [5.699, 4.669, 20.206], [6.141, 4.714, 14.99], [7.705, 7.948, 18.411], [9.389, 6.049, 17.715], [5.704, 2.57, 16.641], [6.102, 9.776, 15.09], [0.89, 1.475, 14.089], [2.566, 8.309, 14.656], [6.774, 10.447, 17.994], [3.685, 1.51, 17.587], [6.907, 0.06, 14.125], [9.131, 8.459, 19.31], [9.193, 9.672, 16.819], [8.377, 3.813, 15.939], [7.429, 3.084, 12.298], [2.428, 3.737, 16.348], [4.577, 1.618, 16.344], [1.115, 10.231, 17.637], [8.141, 1.604, 12.21], [3.996, 7.972, 15.103], [7.735, 4.7, 14.847], [4.392, 6.615, 14.587], [5.219, 0.187, 16.047], [7.947, 0.208, 12.874]]}, "structure_after_r2SCAN": {"cell_angstrom": [10.5, 10.5, 29.0], "elements": "Si Si O O O Si O Si Si O O Si O O Si O O O O O O Si O O Si Si Si Si O O O Si O O O O Si O Si O O O O O Si O O O Si O O Si O Si O O Si O O O Si O Si O O O O O Si O Si O O O O Hf O Hf O Hf O O Hf O Hf Hf O O Hf O O O Hf O Hf O Hf O O O Hf O Hf O Hf Hf O Hf O O O O O O O O O O O O Hf O O O O Hf Hf O O Hf O O O Hf Hf Hf O Hf O O Hf O O O O O O P Be O O O O Be O O Be O P O O P P O O Be", "tags": "0110110001000111101101101011110110011101111111001001001110100000110001002121111122221222211212122111112211122121112121212212121212222122211122111111111111111111111111", "positions_angstrom": [[5.265, 9.789, 6.273], [7.455, 5.814, 9.268], [1.088, 6.247, 13.887], [4.364, 3.748, 6.678], [8.546, 5.392, 10.411], [0.923, 6.546, 12.26], [2.082, 4.79, 7.328], [4.171, 7.804, 8.286], [0.012, 1.104, 7.0], [2.098, 9.277, 11.544], [4.382, 6.175, 8.006], [0.307, 8.926, 6.008], [2.952, 1.602, 7.483], [-0.113, 1.319, 15.066], [8.862, 8.281, 11.522], [8.006, 6.41, 14.874], [5.504, 5.744, 12.26], [5.263, 8.869, 7.65], [9.822, 3.153, 11.006], [8.57, 9.693, 12.183], [6.665, 4.502, 8.798], [3.235, 8.178, 11.254], [1.81, 2.949, 9.181], [0.81, 10.486, 6.111], [9.975, 0.685, 16.43], [8.231, 9.89, 6.245], [1.126, 7.352, 15.056], [6.026, 7.092, 11.492], [2.46, 6.873, 11.82], [10.312, 0.626, 10.837], [0.596, 0.721, 8.498], [4.845, 5.371, 13.657], [7.977, 1.996, 9.563], [3.448, 6.298, 5.637], [4.139, 8.991, 5.347], [7.496, 7.48, 12.019], [1.382, 0.269, 11.396], [6.363, 3.264, 11.112], [2.056, 1.378, 8.816], [10.23, 7.637, 12.152], [9.116, 8.257, 9.891], [10.252, 8.128, 15.203], [6.298, 6.803, 9.913], [1.214, 3.164, 13.65], [9.966, 4.605, 10.364], [1.366, 0.763, 12.882], [1.498, 8.148, 5.217], [10.365, 4.466, 8.804], [9.102, 1.734, 10.793], [6.758, 9.815, 5.586], [2.825, 8.132, 7.428], [6.567, 2.993, 9.541], [8.307, 6.558, 8.098], [2.994, 7.885, 5.82], [3.628, 8.134, 9.72], [2.467, 0.763, 10.236], [2.49, 3.5, 14.467], [8.932, 0.849, 6.637], [7.866, 4.32, 13.25], [9.318, 9.075, 5.319], [3.603, 5.219, 6.898], [0.397, 2.699, 6.889], [4.455, 2.186, 7.284], [5.073, 0.924, 6.447], [3.623, 4.366, 13.678], [0.54, 5.325, 11.311], [5.297, 2.321, 8.683], [10.45, 8.149, 7.426], [1.056, 3.74, 7.998], [4.81, 8.153, 11.809], [9.045, 8.014, 8.256], [8.076, 9.159, 7.678], [1.759, 6.014, 23.371], [3.468, 9.702, 18.009], [8.755, 6.014, 23.367], [8.616, 7.968, 16.288], [5.157, 7.371, 19.046], [3.545, 6.123, 19.39], [4.257, 8.035, 16.343], [6.871, 1.032, 19.309], [8.748, 3.205, 23.427], [1.754, 0.764, 23.377], [0.006, 2.056, 23.005], [0.01, 0.802, 21.421], [8.695, 4.133, 17.648], [8.762, 9.893, 21.907], [8.76, 0.765, 23.378], [0.005, 3.528, 21.618], [3.507, 7.304, 23.003], [0.157, 4.542, 17.978], [1.896, 7.329, 19.223], [5.256, 8.454, 23.43], [7.127, 6.455, 19.317], [5.252, 0.763, 23.363], [1.641, 8.71, 17.808], [7.015, 0.797, 21.421], [1.758, 4.641, 21.9], [8.718, 4.942, 19.71], [1.659, 10.066, 19.747], [-0.327, 8.349, 18.24], [5.509, 3.742, 18.185], [5.026, 2.126, 19.359], [8.752, 4.639, 21.901], [6.993, 6.05, 21.421], [-0.152, 6.37, 19.203], [3.467, 0.779, 19.258], [9.693, 1.87, 17.65], [5.25, 4.644, 21.904], [1.759, 3.206, 23.428], [1.628, 7.078, 16.571], [1.757, 8.456, 23.429], [6.811, 5.18, 17.75], [8.774, 7.491, 20.017], [1.75, 2.09, 19.194], [7.011, 8.774, 21.618], [7.375, 2.815, 18.562], [5.252, 6.012, 23.382], [8.756, 10.294, 19.651], [3.495, 0.795, 21.416], [3.701, 4.733, 17.923], [5.258, 9.885, 21.9], [5.25, 3.204, 23.428], [1.892, 4.844, 19.765], [3.508, 8.77, 21.61], [6.577, 8.983, 15.674], [3.502, 2.054, 22.997], [1.925, 3.709, 17.921], [3.504, 3.518, 21.602], [5.265, 10.086, 19.785], [7.006, 7.303, 23.005], [0.01, 8.774, 21.608], [0.011, 6.051, 21.416], [7.0, 3.524, 21.608], [0.145, 0.831, 19.225], [0.01, 7.308, 22.999], [1.759, 9.892, 21.902], [3.511, 6.047, 21.419], [5.455, 9.015, 17.838], [3.456, 2.082, 14.748], [4.674, 9.19, 14.121], [7.002, 2.058, 22.999], [8.762, 8.454, 23.43], [5.327, 4.939, 19.86], [6.001, 4.944, 14.732], [7.408, 8.242, 18.122], [9.017, 6.291, 17.52], [5.372, 2.813, 16.293], [5.863, 9.992, 14.804], [0.704, 1.727, 13.821], [2.402, 8.433, 14.617], [6.465, 10.706, 17.671], [3.372, 1.735, 17.244], [6.63, 0.278, 13.817], [8.788, 8.733, 19.024], [8.884, 10.01, 16.433], [8.184, 4.056, 15.7], [7.411, 3.186, 12.21], [2.151, 3.947, 15.973], [4.272, 1.828, 16.002], [0.766, 10.553, 17.346], [8.167, 1.725, 12.189], [3.868, 8.07, 14.895], [7.591, 4.96, 14.598], [4.187, 6.751, 14.257], [4.937, 0.404, 15.728], [7.852, 0.331, 12.763]]}, "run_times": ["melt and quench of 2 cells with the learned potential PET-MAD, 64 runs (166 atoms): 2,256 to 5,092 s each on 4 vCPUs (AMD EPYC, Intel Xeon).", "r²SCAN relaxation, 126 runs (166 atoms): 120 to 810 s each on 16 vCPUs (AMD EPYC, Intel Xeon).", "HSE06 single point, 4 runs (166 atoms): 592 to 668 s each on 16 vCPUs (AMD EPYC, Intel Xeon)."]}